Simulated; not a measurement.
{"formula": "RbGd2Ag3Te5", "space_group": "Cmcm", "property": "orbital make-up of the electronic states", "method": {"name": "r²SCAN+rVV10, with Löwdin's projections of the states", "program": "our DFT code", "known_error": "In our tests on 61 crystals, our DFT code and VASP agreed within 0.05 eV on a centre and 1 point on a share nine times in ten, but another choice of orbitals often changes a share by 10 to 60% of itself, and typically moves a centre by 0.1 eV, or by 0.3 for an early metal's d and 0.7 for a metal's p."}, "notes": ["Our DFT code projects the states on free atoms' orbitals, made orthogonal by Löwdin's method, and our own script averages over energy, so counts and shares are approximate.", "A shell's centre is the mean energy of the middle 80% of its filled states, over all its element's atoms, and its marks are the means around their 10% and 90% points. Its count includes its share of the bonds, so a formally empty shell has one too.", "r²SCAN puts Gd's filled 4f states about 3 eV too high, and its empty ones too low.", "Energies are from the valence-band top, and states are counted down to −12 eV, or −17 for Rb 4p, Gd 5d, Te 5s and Te 5p. A shell may have gaps between its marks, so its centre is a mean and needn't be a level. Weight in a distant band can pull a mark far out, and the centre too.", "The shares of the highest filled and the lowest empty state are means over any states that are degenerate with them. Those within 0.3 eV can differ, since a flatter band nearby can outweigh that state.", "The rest of the states lies in shells that aren't named, such as most elements' outer s, or in no orbital, as between the atoms. Most metals' empty p shells aren't projected on, so their neighbours' counts and shares take in part of that weight.", "The d shell of Gd is wide enough to take in part of the neighbours' states, so its weight in the filled states can be too high.", "These states are calculated without spin–orbit coupling, which would split Gd 4f, Rb 4p and Te 5p.", "The remaining notes are on the crystal's structure and ground state.", "Without spin–orbit coupling, a narrow gap in r²SCAN+rVV10 of a compound of Sb, Te, Hg or Tl can be too wide as well as too narrow.", "With spin–orbit coupling a gap in r²SCAN+rVV10 is usually too narrow, so it needn't be nearer the real one than the gap without.", "r²SCAN+rVV10 can choose the wrong magnetic order, or give one to a crystal that really has none."], "caution": "The crystal's structure or ground state is in some doubt; see the notes after the results.", "values": {"filled_shells": {"Rb 4p": {"electrons_per_atom": 6.0, "centre_eV": -11.42, "lower_mark_eV": -11.7, "upper_mark_eV": -10.9}, "Ag 4d": {"electrons_per_atom": 9.9, "centre_eV": -4.35, "lower_mark_eV": -5.1, "upper_mark_eV": -2.7}, "Gd 5d": {"electrons_per_atom": 2.0, "centre_eV": null, "lower_mark_eV": null, "upper_mark_eV": -1.2}, "Gd 4f": {"electrons_per_atom": 7.1, "centre_eV": -5.62, "lower_mark_eV": -5.6, "upper_mark_eV": -5.6}, "Te 5s": {"electrons_per_atom": 1.8, "centre_eV": -11.04, "lower_mark_eV": -11.6, "upper_mark_eV": -8.8}, "Te 5p": {"electrons_per_atom": 4.7, "centre_eV": -2.46, "lower_mark_eV": -4.8, "upper_mark_eV": -0.9}}, "shares_within_0.3_eV_of_the_valence_band_top_percent": {"Te 5p": 77, "Ag 4d": 13, "Gd 4f": 4, "Gd 5d": 4, "the rest": 2}, "shares_within_0.3_eV_of_the_conduction_band_bottom_percent": {"Gd 4f": 87, "Gd 5d": 7, "Te 5p": 1, "the rest": 4}, "shares_of_the_highest_filled_state_percent": {"Te 5p": 79, "Ag 4d": 12, "Gd 4f": 6, "Gd 5d": 1, "the rest": 2}, "shares_of_the_lowest_empty_state_percent": {"Gd 5d": 55, "Gd 4f": 18, "Te 5p": 6, "Te 5s": 2, "Ag 4d": 2, "the rest": 17}}, "structure": {"cell": {"a": 4.552, "b": 15.953, "c": 18.432}, "sites": [["Rb", "4c", 0, 0.0567, 0.25], ["Ag", "4c", 0, 0.3351, 0.25], ["Ag", "8f", 0, 0.4152, 0.528], ["Gd", "8f", 0, 0.1913, 0.5948], ["Te", "4c", 0, 0.7368, 0.25], ["Te", "8f", 0, 0.1734, 0.0728], ["Te", "8f", 0, 0.44, 0.1236]], "relaxed_in": "r²SCAN+rVV10", "starting_structure": "a measured one from the Crystallography Open Database"}, "ground_state": {"method": "r²SCAN+rVV10", "program": "our DFT code", "energy_above_hull_meV_per_atom": 0, "magnetic_order": "antiferromagnetic"}, "notes_on_the_results": {"notes": ["Part of Gd 5d lies far down, among the s bands, which pull its lower mark down to −9.3 eV, and can pull its centre too, which comes out at −3.03 eV, so neither is given as a value.", "The highest energy at which Rb 4p holds most of the states is −11.29 eV, with no empty range between that and the next filled states.", "The remaining notes are on the crystal's structure and ground state.", "The ground state's band edges weren't searched for again with spin–orbit coupling, so its gap with that may be too wide."]}, "run_times": {"this_property": ["Our DFT code, r²SCAN+rVV10 single point with density of states (44 atoms, 54 k-points, 144-point k-mesh for the density of states, spin-polarised): 19 min on 16 vCPUs (AMD EPYC)."]}}